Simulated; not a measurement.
{"material": "amorphous As₃₈Se₆₂", "family": "selector and phase-change alloys", "design": {"base": "Se", "second": "As", "second_percent": 38, "third": null, "third_percent": 0, "fourth": null, "fourth_percent": 0}, "nominal_atomic_percent": {"As": 38.0, "Se": 62.0}, "method": "One cell of this glass, which learned potentials quenched from the melt and DFT then relaxed. One cell's values scatter about the glass's. The melts were cooled under a load, which was chosen to bring six trial glasses near their measured densities. So fast a quench leaves more disorder than a real glass has, and the composition may really crystallise or unmix. VASP then calculated the cells in r²SCAN+rVV10 at one k-point, without spin. A learned potential proposes how the ions follow a strain or a field, and directions in which it slides are pinned. That can leave one cell's modulus a fifth too high. The moduli are Voigt's averages, an upper bound. Neighbours are counted within 0.4 Å of the sum of their covalent radii but not across four-membered rings, and their means are over the atoms. The mean bond length averages each kind of bond's median. The formation energy is from the elements' crystals and molecules, with no correction. The electrons' responses are plain r²SCAN's. The spectrum is of independent electrons on a finer mesh, with the empty bands raised by HSE06's shift. Tauc's line is fitted where α is 100,000 to 400,000 per cm. The index is at 1550 nm, from that spectrum alone. The index leaves out the defects' absorption, below the Tauc gap or under 0.25 eV in r²SCAN. A nearly gapless cell's index can be a fifth from the others'.", "check_against_measurements": {"summary": "Against measurements on chalcogenide films and glasses, this method's mean error, and its root-mean-square error in a change, were: density 3% low and 4% (32 cases, and 1 with no value); Young's modulus 14% low and 20% (32 cases); index 7% high and 11% (18 cases); dielectric constant κ 4% high and 24% (8 cases, and 2 with no value); Tauc gap 22% low and 29% (27 cases). Over amorphous materials of all sorts, they were 1% high and 2% for 50 bond lengths, and 1% high and 13% for 53 coordination numbers. Between like materials the Tauc gap did no better than predicting no change. There were too few cases to judge dielectric constant κ. No formation energy or thermal conductivity was compared.", "properties": {"density": {"bar": "met", "least_change_taken_as_resolved": "10%"}, "Young's modulus": {"bar": "missed, with an error in a change of 20%, against a bar of 13% and 44% for predicting no change", "least_change_taken_as_resolved": "22%"}, "refractive index": {"bar": "missed, with an error in a change of 11%, against a bar of 3.5% and 22% for predicting no change", "least_change_taken_as_resolved": "13%"}, "mean bond length": {"bar": "missed, with an error in a change of 2.7% among films, against a bar of 2% and 22% for predicting no change", "least_change_taken_as_resolved": "4%"}, "mean coordination number": {"bar": "missed, with an error in a change of 13% (15% among films), against a bar of 10% and 69% for predicting no change", "least_change_taken_as_resolved": "17%"}}, "failed": {"Tauc gap, between like materials": "an error in a change of 29%, against a bar of 9% and 24% for predicting no change"}}, "atoms_in_the_cell": {"As": 38, "Se": 62}, "density_g_per_cm3": 4.408, "youngs_modulus_gpa": 13.688, "mean_coordination": 2.38, "mean_bond_length_angstrom": 2.424, "formation_energy_ev_per_atom": -0.028, "static_dielectric_constant": 11.386, "refractive_index": 2.896, "tauc_gap_ev": 1.432, "bulk_modulus_gpa": 11.928, "shear_modulus_gpa": 5.229, "electronic_dielectric_constant": 7.969, "hse06_gap_between_levels_at_gamma_ev": 1.543, "failures": [], "structure_from_the_learned_potential": {"cubic_cell_side_angstrom": 14.267, "positions_angstrom": {"As": [[12.878, 5.548, 13.209], [10.041, 0.05, 10.099], [4.78, 8.148, 2.998], [7.696, 11.816, 9.533], [9.57, 4.977, 0.996], [13.832, 13.217, 0.59], [3.803, 9.572, 13.954], [3.024, 5.256, 1.76], [9.919, 7.281, 8.388], [12.89, 8.065, 4.021], [6.592, 0.206, 12.326], [4.594, 0.547, 5.452], [3.298, 8.22, 5.024], [10.254, 10.109, 6.003], [1.344, 11.007, 6.764], [3.489, 5.907, 11.394], [3.776, 3.375, 8.571], [0.913, 3.246, 3.306], [9.156, 1.301, 14.11], [4.961, 11.741, 4.106], [12.701, 9.223, 0.894], [6.598, 3.148, 6.761], [8.233, 11.594, 3.097], [7.13, 8.422, 10.605], [7.06, 10.427, 14.021], [0.561, 10.184, 12.067], [8.613, 4.176, 4.108], [3.112, 13.346, 8.323], [10.011, 6.802, 12.146], [5.216, 6.607, 7.993], [8.514, 0.082, 7.939], [11.602, 3.377, 6.133], [0.374, 3.956, 8.068], [12.844, 2.759, 11.5], [10.722, 12.059, 2.993], [2.845, 13.767, 14.056], [12.276, 1.272, 3.122], [13.158, 13.095, 11.022]], "Se": [[11.322, 3.621, 13.142], [2.366, 3.993, 10.439], [0.644, 8.08, 8.517], [0.365, 8.045, 10.833], [9.001, 12.488, 11.402], [10.549, 8.58, 4.191], [9.172, 9.059, 11.796], [0.328, 8.497, 13.798], [12.567, 10.974, 12.103], [13.308, 5.247, 10.914], [12.417, 1.157, 5.498], [7.934, 8.653, 8.316], [8.357, 9.672, 1.644], [8.245, 5.964, 13.511], [9.279, 5.719, 10.122], [5.974, 10.554, 10.64], [4.982, 11.427, 0.713], [8.164, 1.965, 11.941], [11.31, 12.136, 5.313], [5.235, 3.724, 13.316], [2.087, 0.004, 10.313], [4.143, 13.823, 3.277], [3.812, 7.612, 9.724], [8.567, 2.456, 7.966], [14.023, 13.915, 2.936], [3.404, 12.935, 11.785], [7.282, 14.142, 0.409], [11.83, 0.207, 12.413], [1.301, 13.403, 6.692], [5.554, 12.713, 6.196], [3.57, 5.192, 6.984], [7.682, 5.207, 6.103], [10.186, 0.121, 2.654], [1.366, 5.594, 3.502], [2.716, 10.57, 4.69], [13.452, 1.89, 8.544], [8.198, 3.005, 1.272], [8.006, 10.536, 5.245], [11.471, 2.73, 9.512], [11.755, 13.045, 9.013], [8.375, 6.13, 2.751], [13.614, 3.281, 1.438], [6.485, 13.928, 9.21], [12.461, 7.02, 1.862], [12.907, 9.261, 7.835], [3.025, 2.843, 2.205], [0.777, 0.609, 13.581], [5.24, 8.449, 6.444], [11.004, 4.519, 4.128], [2.854, 8.414, 1.581], [4.545, 1.659, 12.48], [13.82, 10.009, 2.89], [0.58, 4.35, 13.974], [4.989, 5.751, 3.053], [11.318, 8.917, 9.531], [5.858, 8.32, 13.728], [6.568, 1.766, 4.762], [5.713, 5.026, 11.4], [1.591, 11.881, 0.796], [2.021, 2.364, 7.219], [13.558, 4.759, 6.066], [2.759, 10.952, 8.658]]}}, "structure_relaxed_by_dft": {"cubic_cell_side_angstrom": 14.288, "positions_angstrom": {"As": [[12.925, 5.524, 13.18], [10.006, 0.023, 10.081], [4.861, 8.193, 3.045], [7.592, 11.877, 9.471], [9.635, 4.965, 1.014], [13.895, 13.236, 0.381], [3.826, 9.645, 14.016], [3.057, 5.365, 1.725], [9.941, 7.221, 8.43], [12.908, 8.027, 4.0], [6.574, 0.233, 12.361], [4.649, 0.539, 5.455], [3.344, 8.211, 5.069], [10.28, 10.099, 6.023], [1.163, 10.96, 6.925], [3.482, 5.895, 11.424], [3.826, 3.372, 8.618], [0.985, 3.312, 3.292], [9.188, 1.271, 14.191], [4.897, 11.664, 4.234], [12.763, 9.282, 0.885], [6.634, 3.085, 6.774], [8.213, 11.597, 3.126], [7.13, 8.454, 10.601], [7.119, 10.461, 13.991], [0.526, 10.253, 12.034], [8.663, 4.163, 4.169], [2.934, 13.378, 8.367], [10.044, 6.89, 12.183], [5.192, 6.596, 8.065], [8.513, 0.072, 7.907], [11.718, 3.301, 6.094], [0.404, 3.85, 8.106], [12.798, 2.705, 11.481], [10.688, 12.134, 3.079], [2.92, 13.783, 14.063], [12.172, 1.265, 2.991], [13.162, 13.101, 10.946]], "Se": [[11.329, 3.6, 13.166], [2.377, 3.969, 10.473], [0.671, 8.054, 8.531], [0.323, 8.09, 10.848], [8.945, 12.466, 11.34], [10.58, 8.657, 4.135], [9.155, 9.128, 11.811], [0.356, 8.571, 13.789], [12.537, 10.988, 12.036], [13.332, 5.222, 10.891], [12.619, 1.168, 5.339], [7.979, 8.646, 8.318], [8.501, 9.76, 1.574], [8.325, 6.163, 13.667], [9.244, 5.741, 10.206], [5.905, 10.54, 10.564], [5.08, 11.487, 0.687], [8.227, 1.937, 12.016], [11.251, 12.189, 5.421], [5.286, 3.76, 13.35], [2.091, 0.088, 10.423], [4.303, 13.774, 3.295], [3.736, 7.607, 9.736], [8.673, 2.458, 7.893], [13.859, 13.856, 2.75], [3.482, 12.972, 11.74], [7.276, 14.168, 0.433], [11.866, 0.204, 12.386], [1.062, 13.349, 6.804], [5.44, 12.687, 6.329], [3.561, 5.188, 7.009], [7.618, 5.191, 6.112], [10.007, 0.145, 2.843], [1.4, 5.67, 3.497], [2.637, 10.558, 4.797], [13.423, 1.797, 8.519], [8.232, 3.016, 1.293], [8.019, 10.518, 5.248], [11.466, 2.703, 9.457], [11.737, 13.054, 8.959], [8.449, 6.098, 2.783], [13.696, 3.335, 1.417], [6.455, 14.044, 9.223], [12.443, 7.065, 1.806], [12.895, 9.14, 7.792], [3.071, 2.942, 2.114], [0.895, 0.673, 13.551], [5.287, 8.418, 6.49], [11.073, 4.486, 4.132], [2.902, 8.521, 1.681], [4.567, 1.725, 12.461], [13.916, 9.96, 2.91], [0.619, 4.324, 13.932], [5.031, 5.797, 3.043], [11.337, 8.888, 9.527], [5.86, 8.367, 13.745], [6.662, 1.695, 4.78], [5.738, 5.082, 11.456], [1.667, 11.984, 0.869], [2.119, 2.287, 7.287], [13.637, 4.753, 6.124], [2.515, 11.0, 8.85]]}}, "run_times": ["melt and quench on a learned NEP in LAMMPS, and an anneal on PET-MAD-S 1.6, 6 runs (100 atoms): 657 to 1,009 s each on 4 vCPUs (AMD EPYC, Intel Xeon).", "r²SCAN+rVV10 relaxation in VASP, 6 runs (100 atoms): 292 to 2,862 s each on 16 vCPUs (AMD EPYC, Intel Xeon).", "r²SCAN response to a field in VASP, 3 runs (100 atoms): 1,009 to 1,067 s each on 16 vCPUs (Intel Xeon).", "r²SCAN+rVV10 force constants in VASP, 3 runs (100 atoms): 443 to 638 s each on 16 vCPUs (AMD EPYC, Intel Xeon).", "r²SCAN+rVV10 elastic constants in VASP, 6 runs (100 atoms): 639 to 935 s each on 16 vCPUs (AMD EPYC, Intel Xeon).", "HSE06 levels in VASP, 4 runs (100 atoms): 150 to 204 s each on 16 vCPUs (Intel Xeon).", "r²SCAN optical spectrum in VASP, 4 runs (100 atoms): 371 to 1,327 s each on 16 vCPUs (AMD EPYC, Intel Xeon).", "r²SCAN response to a field in VASP, with no result: 55 s on 16 vCPUs (Intel Xeon)."]}